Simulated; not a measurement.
{"material": "amorphous Sc₀.₆Si₀.₄O₁.₇ on 4H-SiC", "family": "amorphous insulators on GaN and silicon carbide", "design": {"channel": "4H-SiC", "host": "Sc", "guest": "Si", "share": 0.4, "nitrogen": 0}, "what": "one periodic stack of amorphous Sc₀.₆Si₀.₄O₁.₇ and 4H-SiC(0001), with two interfaces", "formula": "Sc24C120H24O80Si136", "method": "Quenched from the melt with the learned potential PET-MAD, and partly relaxed in r²SCAN with the channel's inner planes held. The barriers use this stack's line-up, HSE06 edges for the channel, and dielectric-dependent PBE0 edges for the vibrating glass. The channel is two mirrored halves, whose backs are capped with hydrogen and face each other across a gap.", "check_against_measurements": {"summary": "Barriers for holes were compared with 18 photoemission values from three groups, mostly of simple oxides on GaN. A change of insulator within one group's values was 0.63 eV off, against 1.03 eV for predicting no change, but among the metal oxides alone it was hardly better than predicting no change. Barriers for electrons failed the same check (1.6 eV off, no better than no change), and oxynitrides, the interface's own dipole and the other properties are unchecked.", "properties": {"barrier for holes": {"bar": "missed, with an error in a change of 0.63 eV, where 0.5 was allowed and predicting no change gives 1.03", "least_change_taken_as_resolved": "0.65 eV"}}, "failed": {"barrier for electrons": "an error in a change of 1.63 eV, against a bar of 0.50 and 1.60 for predicting no change"}}, "known_limit": "Against 12 measured cases on GaN and SiC, ten of this method's conduction edges were within about 0.8 eV, as often high as low. MgO's was about 3 eV too low, and that of an oxide of Al and Ti 1.5 eV too high. So a change in the barrier for electrons between insulators was no better than predicting none.", "caveats": ["By our own rule, a cell is partly crystallised if its cations' strongest Bragg peak is over half a perfect crystal's. Glassy ones have 0.15 to 0.4 of it, and some lie between.", "The hybrid's gaps of these glasses can miss those of real films by about 2 eV either way. Silica's is 9.9 eV against a measured 8.9 (Afanas'ev and Stesmans, 2000), and MgO's barriers on GaN are 2.3 eV for holes and 0.1 for electrons, against a measured 1.2 and 2.8 (Supardan and colleagues, 2019)."], "quench_ps": 13.8, "partly_crystallised": false, "strongest_bragg_peak_of_the_cations": 0.222, "barriers_ev": {"electrons": 0.685, "holes": 3.228}, "r2scan_gap_at_one_k_point_ev": 2.397, "largest_force_left_ev_angstrom": 0.308, "structure_from_learned_potential": {"lattice_angstrom": [[9.228, 5.328, 0.0], [-9.228, 5.328, 0.0], [0.0, 0.0, 45.914]], "sites_fractional": [["Si", 0.9973, 0.4985, 0.5972], ["Si", 0.1643, 0.8302, 0.5956], ["Si", 0.9951, 0.9969, 0.5972], ["Si", 0.1637, 0.3333, 0.5972], ["Si", 0.3326, 0.6645, 0.5958], ["Si", 0.3304, 0.1611, 0.5952], ["Si", 0.5016, 0.4954, 0.5991], ["Si", 0.6651, 0.8318, 0.5959], ["Si", 0.4957, 0.9951, 0.5968], ["Si", 0.6616, 0.3301, 0.5988], ["Si", 0.8322, 0.6653, 0.5976], ["Si", 0.8357, 0.1663, 0.5987], ["C", 0.1655, 0.6647, 0.5827], ["C", 0.3319, 0.9962, 0.5817], ["C", 0.1639, 0.1649, 0.5839], ["C", 0.3355, 0.4976, 0.5841], ["C", 0.4987, 0.8321, 0.5829], ["C", 0.4977, 0.3305, 0.5835], ["C", 0.6639, 0.6629, 0.5836], ["C", 0.831, 0.9984, 0.5827], ["C", 0.6645, 0.1644, 0.5854], ["C", 0.8287, 0.4963, 0.5842], ["C", 0.9985, 0.8316, 0.5832], ["C", 0.9986, 0.3329, 0.5828], ["Si", 0.1663, 0.6661, 0.5419], ["Si", 0.3333, 0.9992, 0.5414], ["Si", 0.1657, 0.1663, 0.5423], ["Si", 0.3341, 0.4994, 0.5425], ["Si", 0.4999, 0.8335, 0.5418], ["Si", 0.5, 0.3335, 0.5423], ["Si", 0.6658, 0.6655, 0.5424], ["Si", 0.8331, 0.0, 0.5421], ["Si", 0.6665, 0.1666, 0.543], ["Si", 0.8321, 0.4989, 0.5427], ["Si", 0.9995, 0.833, 0.5421], ["Si", 0.9996, 0.3331, 0.5423], ["C", 0.1667, 0.5, 0.5284], ["C", 0.3333, 0.8333, 0.5284], ["C", 0.1667, 1.0, 0.5284], ["C", 0.3333, 0.3333, 0.5284], ["C", 0.5, 0.6667, 0.5284], ["C", 0.5, 0.1667, 0.5284], ["C", 0.6667, 0.5, 0.5284], ["C", 0.8333, 0.8333, 0.5284], ["C", 0.6667, 1.0, 0.5284], ["C", 0.8333, 0.3333, 0.5284], ["C", 0.0, 0.6667, 0.5284], ["C", 0.0, 0.1667, 0.5284], ["Si", 0.1667, 0.5, 0.4872], ["Si", 0.3333, 0.8333, 0.4872], ["Si", 0.1667, 1.0, 0.4872], ["Si", 0.3333, 0.3333, 0.4872], ["Si", 0.5, 0.6667, 0.4872], ["Si", 0.5, 0.1667, 0.4872], ["Si", 0.6667, 0.5, 0.4872], ["Si", 0.8333, 0.8333, 0.4872], ["Si", 0.6667, 1.0, 0.4872], ["Si", 0.8333, 0.3333, 0.4872], ["Si", 0.0, 0.6667, 0.4872], ["Si", 0.0, 0.1667, 0.4872], ["C", 0.1667, 0.6667, 0.4734], ["C", 0.3333, 0.0, 0.4734], ["C", 0.1667, 0.1667, 0.4734], ["C", 0.3333, 0.5, 0.4734], ["C", 0.5, 0.8333, 0.4734], ["C", 0.5, 0.3333, 0.4734], ["C", 0.6667, 0.6667, 0.4734], ["C", 0.8333, 0.0, 0.4734], ["C", 0.6667, 0.1667, 0.4734], ["C", 0.8333, 0.5, 0.4734], ["C", 0.0, 0.8333, 0.4734], ["C", 0.0, 0.3333, 0.4734], ["Si", 0.1667, 0.6667, 0.4323], ["Si", 0.3333, 0.0, 0.4323], ["Si", 0.1667, 0.1667, 0.4323], ["Si", 0.3333, 0.5, 0.4323], ["Si", 0.5, 0.8333, 0.4323], ["Si", 0.5, 0.3333, 0.4323], ["Si", 0.6667, 0.6667, 0.4323], ["Si", 0.8333, 0.0, 0.4323], ["Si", 0.6667, 0.1667, 0.4323], ["Si", 0.8333, 0.5, 0.4323], ["Si", 0.0, 0.8333, 0.4323], ["Si", 0.0, 0.3333, 0.4323], ["C", 1.0, 0.5, 0.4188], ["C", 0.1667, 0.8333, 0.4188], ["C", 0.0, 0.0, 0.4188], ["C", 0.1667, 0.3333, 0.4188], ["C", 0.3333, 0.6667, 0.4188], ["C", 0.3333, 0.1667, 0.4188], ["C", 0.5, 0.5, 0.4188], ["C", 0.6667, 0.8333, 0.4188], ["C", 0.5, 1.0, 0.4188], ["C", 0.6667, 0.3333, 0.4188], ["C", 0.8333, 0.6667, 0.4188], ["C", 0.8333, 0.1667, 0.4188], ["Si", 1.0, 0.5, 0.3775], ["Si", 0.1667, 0.8333, 0.3775], ["Si", 0.0, 0.0, 0.3775], ["Si", 0.1667, 0.3333, 0.3775], ["Si", 0.3333, 0.6667, 0.3775], ["Si", 0.3333, 0.1667, 0.3775], ["Si", 0.5, 0.5, 0.3775], ["Si", 0.6667, 0.8333, 0.3775], ["Si", 0.5, 1.0, 0.3775], ["Si", 0.6667, 0.3333, 0.3775], ["Si", 0.8333, 0.6667, 0.3775], ["Si", 0.8333, 0.1667, 0.3775], ["C", 0.1667, 0.6667, 0.3638], ["C", 0.3333, 0.0, 0.3638], ["C", 0.1667, 0.1667, 0.3638], ["C", 0.3333, 0.5, 0.3638], ["C", 0.5, 0.8333, 0.3638], ["C", 0.5, 0.3333, 0.3638], ["C", 0.6667, 0.6667, 0.3638], ["C", 0.8333, 0.0, 0.3638], ["C", 0.6667, 0.1667, 0.3638], ["C", 0.8333, 0.5, 0.3638], ["C", 0.0, 0.8333, 0.3638], ["C", 0.0, 0.3333, 0.3638], ["H", 0.1667, 0.6667, 0.3405], ["H", 0.3333, 0.0, 0.3405], ["H", 0.1667, 0.1667, 0.3405], ["H", 0.3333, 0.5, 0.3405], ["H", 0.5, 0.8333, 0.3405], ["H", 0.5, 0.3333, 0.3405], ["H", 0.6667, 0.6667, 0.3405], ["H", 0.8333, 0.0, 0.3405], ["H", 0.6667, 0.1667, 0.3405], ["H", 0.8333, 0.5, 0.3405], ["H", 0.0, 0.8333, 0.3405], ["H", 0.0, 0.3333, 0.3405], ["Si", 0.9959, 0.5022, 0.0006], ["Si", 0.1681, 0.8382, 0.9977], ["Si", 0.9985, 0.001, 0.001], ["Si", 0.1655, 0.332, 0.0004], ["Si", 0.3347, 0.6722, 0.0004], ["Si", 0.3333, 0.1724, 0.9985], ["Si", 0.5031, 0.5056, 0.9982], ["Si", 0.6665, 0.8355, 0.9993], ["Si", 0.4985, 0.0004, 0.0006], ["Si", 0.6628, 0.3356, 0.9999], ["Si", 0.8342, 0.6722, 0.9975], ["Si", 0.8293, 0.1675, 0.0009], ["C", 0.1654, 0.67, 0.0129], ["C", 0.3316, 0.0036, 0.0128], ["C", 0.1655, 0.1676, 0.0139], ["C", 0.3332, 0.5018, 0.0124], ["C", 0.5005, 0.8346, 0.0143], ["C", 0.4984, 0.3377, 0.0132], ["C", 0.6678, 0.669, 0.0129], ["C", 0.8323, 0.0023, 0.0138], ["C", 0.6647, 0.169, 0.0139], ["C", 0.831, 0.5038, 0.0131], ["C", 0.0011, 0.8348, 0.0129], ["C", 0.9994, 0.3353, 0.0136], ["Si", 0.1665, 0.6678, 0.0545], ["Si", 0.3325, 0.0006, 0.0542], ["Si", 0.1667, 0.1668, 0.0549], ["Si", 0.3338, 0.5003, 0.0543], ["Si", 0.5002, 0.8333, 0.0549], ["Si", 0.4997, 0.3343, 0.0544], ["Si", 0.6669, 0.6666, 0.0542], ["Si", 0.8329, 0.0001, 0.0549], ["Si", 0.6662, 0.1671, 0.0549], ["Si", 0.8327, 0.5012, 0.0544], ["Si", 0.0003, 0.8331, 0.0543], ["Si", 1.0, 0.3336, 0.0549], ["C", 0.1667, 0.5, 0.0684], ["C", 0.3333, 0.8333, 0.0684], ["C", 0.1667, 1.0, 0.0684], ["C", 0.3333, 0.3333, 0.0684], ["C", 0.5, 0.6667, 0.0684], ["C", 0.5, 0.1667, 0.0684], ["C", 0.6667, 0.5, 0.0684], ["C", 0.8333, 0.8333, 0.0684], ["C", 0.6667, 1.0, 0.0684], ["C", 0.8333, 0.3333, 0.0684], ["C", 0.0, 0.6667, 0.0684], ["C", 0.0, 0.1667, 0.0684], ["Si", 0.1667, 0.5, 0.1097], ["Si", 0.3333, 0.8333, 0.1097], ["Si", 0.1667, 1.0, 0.1097], ["Si", 0.3333, 0.3333, 0.1097], ["Si", 0.5, 0.6667, 0.1097], ["Si", 0.5, 0.1667, 0.1097], ["Si", 0.6667, 0.5, 0.1097], ["Si", 0.8333, 0.8333, 0.1097], ["Si", 0.6667, 1.0, 0.1097], ["Si", 0.8333, 0.3333, 0.1097], ["Si", 0.0, 0.6667, 0.1097], ["Si", 0.0, 0.1667, 0.1097], ["C", 0.1667, 0.6667, 0.1234], ["C", 0.3333, 0.0, 0.1234], ["C", 0.1667, 0.1667, 0.1234], ["C", 0.3333, 0.5, 0.1234], ["C", 0.5, 0.8333, 0.1234], ["C", 0.5, 0.3333, 0.1234], ["C", 0.6667, 0.6667, 0.1234], ["C", 0.8333, 0.0, 0.1234], ["C", 0.6667, 0.1667, 0.1234], ["C", 0.8333, 0.5, 0.1234], ["C", 0.0, 0.8333, 0.1234], ["C", 0.0, 0.3333, 0.1234], ["Si", 0.1667, 0.6667, 0.1645], ["Si", 0.3333, 0.0, 0.1645], ["Si", 0.1667, 0.1667, 0.1645], ["Si", 0.3333, 0.5, 0.1645], ["Si", 0.5, 0.8333, 0.1645], ["Si", 0.5, 0.3333, 0.1645], ["Si", 0.6667, 0.6667, 0.1645], ["Si", 0.8333, 0.0, 0.1645], ["Si", 0.6667, 0.1667, 0.1645], ["Si", 0.8333, 0.5, 0.1645], ["Si", 0.0, 0.8333, 0.1645], ["Si", 0.0, 0.3333, 0.1645], ["C", 1.0, 0.5, 0.1781], ["C", 0.1667, 0.8333, 0.1781], ["C", 0.0, 0.0, 0.1781], ["C", 0.1667, 0.3333, 0.1781], ["C", 0.3333, 0.6667, 0.1781], ["C", 0.3333, 0.1667, 0.1781], ["C", 0.5, 0.5, 0.1781], ["C", 0.6667, 0.8333, 0.1781], ["C", 0.5, 1.0, 0.1781], ["C", 0.6667, 0.3333, 0.1781], ["C", 0.8333, 0.6667, 0.1781], ["C", 0.8333, 0.1667, 0.1781], ["Si", 1.0, 0.5, 0.2194], ["Si", 0.1667, 0.8333, 0.2194], ["Si", 0.0, 0.0, 0.2194], ["Si", 0.1667, 0.3333, 0.2194], ["Si", 0.3333, 0.6667, 0.2194], ["Si", 0.3333, 0.1667, 0.2194], ["Si", 0.5, 0.5, 0.2194], ["Si", 0.6667, 0.8333, 0.2194], ["Si", 0.5, 1.0, 0.2194], ["Si", 0.6667, 0.3333, 0.2194], ["Si", 0.8333, 0.6667, 0.2194], ["Si", 0.8333, 0.1667, 0.2194], ["C", 0.1667, 0.6667, 0.2331], ["C", 0.3333, 0.0, 0.2331], ["C", 0.1667, 0.1667, 0.2331], ["C", 0.3333, 0.5, 0.2331], ["C", 0.5, 0.8333, 0.2331], ["C", 0.5, 0.3333, 0.2331], ["C", 0.6667, 0.6667, 0.2331], ["C", 0.8333, 0.0, 0.2331], ["C", 0.6667, 0.1667, 0.2331], ["C", 0.8333, 0.5, 0.2331], ["C", 0.0, 0.8333, 0.2331], ["C", 0.0, 0.3333, 0.2331], ["H", 0.1667, 0.6667, 0.2564], ["H", 0.3333, 0.0, 0.2564], ["H", 0.1667, 0.1667, 0.2564], ["H", 0.3333, 0.5, 0.2564], ["H", 0.5, 0.8333, 0.2564], ["H", 0.5, 0.3333, 0.2564], ["H", 0.6667, 0.6667, 0.2564], ["H", 0.8333, 0.0, 0.2564], ["H", 0.6667, 0.1667, 0.2564], ["H", 0.8333, 0.5, 0.2564], ["H", 0.0, 0.8333, 0.2564], ["H", 0.0, 0.3333, 0.2564], ["Sc", 0.6667, 0.9522, 0.7678], ["Si", 0.0982, 0.8037, 0.8583], ["O", 0.6548, 0.6559, 0.8417], ["O", 0.3815, 0.151, 0.8474], ["O", 0.3362, 0.6624, 0.6315], ["O", 0.997, 0.0023, 0.965], ["O", 0.5447, 0.8249, 0.9111], ["O", 0.3113, 0.6384, 0.6886], ["O", 0.1613, 0.325, 0.9636], ["O", 0.8001, 0.6295, 0.798], ["O", 0.6639, 0.3369, 0.9646], ["Sc", 0.6396, 0.704, 0.9315], ["O", 0.8127, 0.345, 0.7823], ["Si", 0.6354, 0.9686, 0.8359], ["O", 0.7198, 0.5874, 0.7368], ["O", 0.5071, 0.5151, 0.9617], ["Si", 0.6131, 0.9867, 0.8994], ["O", 0.8513, 0.1697, 0.6332], ["O", 0.7204, 0.1333, 0.7462], ["O", 0.0547, 0.1649, 0.8568], ["O", 0.8402, 0.9979, 0.6845], ["O", 0.7939, 0.0703, 0.9014], ["Sc", 0.1613, 0.3515, 0.8333], ["O", 0.3139, 0.0056, 0.6794], ["O", 0.8298, 0.1728, 0.9647], ["Si", 0.2507, 0.5594, 0.8889], ["O", 0.0604, 0.0678, 0.9102], ["Sc", 0.3711, 0.3474, 0.9351], ["Si", 0.8427, 0.2497, 0.8067], ["O", 0.5094, 0.0461, 0.9115], ["Si", 0.1588, 0.962, 0.7423], ["Si", 0.7261, 0.4652, 0.7169], ["Sc", 0.3465, 0.796, 0.7249], ["O", 0.8303, 0.676, 0.6325], ["O", 0.4431, 0.2893, 0.6811], ["Si", 0.6967, 0.6953, 0.8074], ["O", 0.1167, 0.4485, 0.8674], ["O", 0.6953, 0.0837, 0.8077], ["Sc", 0.1616, 0.5038, 0.9435], ["Si", 0.3278, 0.7167, 0.8356], ["O", 0.5516, 0.6157, 0.7875], ["O", 0.4883, 0.9843, 0.9659], ["O", 0.3714, 0.6645, 0.8652], ["O", 0.0556, 0.9224, 0.8434], ["O", 0.2111, 0.6553, 0.9106], ["O", 0.4887, 0.835, 0.8218], ["Sc", 0.5281, 0.4381, 0.7633], ["O", 0.9825, 0.2296, 0.803], ["O", 0.9796, 0.9919, 0.6326], ["O", 0.0077, 0.5122, 0.6321], ["O", 0.3605, 0.4462, 0.7478], ["Si", 0.389, 0.2715, 0.8249], ["O", 0.1603, 0.3423, 0.6326], ["Sc", 0.3593, 0.8547, 0.9373], ["O", 0.1813, 0.848, 0.6316], ["Si", 0.3227, 0.9906, 0.6445], ["Si", 0.5567, 0.5146, 0.8634], ["O", 0.4641, 0.9759, 0.6336], ["O", 0.8503, 0.3314, 0.8369], ["O", 0.2847, 0.4633, 0.9117], ["Si", 0.2916, 0.1435, 0.6912], ["O", 0.6981, 0.4805, 0.683], ["O", 0.958, 0.645, 0.8559], ["O", 0.2588, 0.8903, 0.7455], ["Sc", 0.0007, 0.1726, 0.662], ["O", 0.1708, 0.8416, 0.9609], ["O", 0.5545, 0.5486, 0.8968], ["O", 0.595, 0.0334, 0.8641], ["O", 0.7646, 0.9454, 0.8459], ["O", 0.0739, 0.9699, 0.7727], ["O", 0.7498, 0.882, 0.7366], ["O", 0.7522, 0.3129, 0.8981], ["O", 0.9874, 0.4927, 0.9645], ["O", 0.8441, 0.6918, 0.9617], ["O", 0.3959, 0.41, 0.8457], ["O", 0.6568, 0.826, 0.6317], ["Sc", 0.8088, 0.5038, 0.8316], ["O", 0.5139, 0.4812, 0.6359], ["Sc", 0.0023, 0.8555, 0.9366], ["O", 0.9923, 0.3331, 0.9201], ["O", 0.2653, 0.1204, 0.7266], ["Sc", 0.978, 0.1512, 0.9396], ["Sc", 0.8897, 0.96, 0.8798], ["O", 0.6693, 0.8337, 0.9643], ["Sc", 0.207, 0.0995, 0.8787], ["O", 0.4722, 0.8087, 0.7588], ["Sc", 0.2285, 0.4604, 0.716], ["Sc", 0.821, 0.8237, 0.6557], ["Sc", 0.9086, 0.2881, 0.8808], ["Sc", 0.1551, 0.5063, 0.6552], ["O", 0.327, 0.6765, 0.9644], ["O", 0.1576, 0.1467, 0.6782], ["O", 0.2563, 0.5767, 0.8134], ["Si", 0.7514, 0.2943, 0.7485], ["O", 0.0737, 0.3591, 0.6873], ["O", 0.6441, 0.737, 0.6851], ["O", 0.6105, 0.3192, 0.739], ["O", 0.1491, 0.8835, 0.8902], ["O", 0.64, 0.3277, 0.6348], ["Si", 0.7, 0.89, 0.7033], ["Sc", 0.491, 0.7694, 0.6625], ["Sc", 0.3585, 0.6066, 0.7737], ["O", 0.3346, 0.1373, 0.6305], ["O", 0.219, 0.5938, 0.7435], ["Sc", 0.8093, 0.3301, 0.9412], ["O", 0.8527, 0.4234, 0.7246], ["O", 0.789, 0.8639, 0.7942], ["Si", 0.5699, 0.3934, 0.6578], ["O", 0.3847, 0.2311, 0.9016], ["O", 0.5093, 0.329, 0.7999], ["O", 0.5536, 0.9042, 0.6999], ["O", 0.3316, 0.1936, 0.9636], ["O", 0.8294, 0.8058, 0.9091], ["Sc", 0.8647, 0.7906, 0.7537], ["O", 0.2288, 0.2206, 0.8109], ["Sc", 0.0249, 0.0373, 0.8108], ["O", 0.2308, 0.7928, 0.8415], ["O", 0.0114, 0.8533, 0.724], ["O", 0.6323, 0.4142, 0.8576], ["Sc", 0.5425, 0.2136, 0.8827]]}, "structure_after_r2scan": {"lattice_angstrom": [[9.228, 5.328, 0.0], [-9.228, 5.328, 0.0], [0.0, 0.0, 45.914]], "sites_fractional": [["Si", 0.9994, 0.4996, 0.5972], ["Si", 0.1662, 0.832, 0.5955], ["Si", 0.9999, 0.9999, 0.5971], ["Si", 0.1649, 0.3333, 0.5973], ["Si", 0.335, 0.6663, 0.597], ["Si", 0.3307, 0.1636, 0.5948], ["Si", 0.5041, 0.4969, 0.5991], ["Si", 0.6678, 0.8321, 0.5969], ["Si", 0.4967, 0.9991, 0.5973], ["Si", 0.6641, 0.3313, 0.5982], ["Si", 0.8349, 0.6648, 0.5969], ["Si", 0.8368, 0.1667, 0.5989], ["C", 0.1681, 0.6662, 0.5832], ["C", 0.3328, 0.9987, 0.5816], ["C", 0.1655, 0.167, 0.5834], ["C", 0.337, 0.4989, 0.5848], ["C", 0.501, 0.8342, 0.5841], ["C", 0.4993, 0.3321, 0.5837], ["C", 0.6659, 0.6636, 0.5839], ["C", 0.833, 0.9988, 0.5835], ["C", 0.6667, 0.1657, 0.5854], ["C", 0.831, 0.4967, 0.5838], ["C", 0.0001, 0.833, 0.5831], ["C", 0.9999, 0.3334, 0.5831], ["Si", 0.167, 0.6665, 0.5421], ["Si", 0.3333, 0.9995, 0.5414], ["Si", 0.1658, 0.1666, 0.5421], ["Si", 0.3345, 0.4996, 0.5427], ["Si", 0.5002, 0.8338, 0.5424], ["Si", 0.5001, 0.3339, 0.5422], ["Si", 0.6659, 0.6655, 0.5424], ["Si", 0.8333, 0.9999, 0.5424], ["Si", 0.667, 0.1667, 0.543], ["Si", 0.8327, 0.4988, 0.5424], ["Si", 0.9998, 0.8333, 0.5421], ["Si", 0.9997, 0.3331, 0.5424], ["C", 0.1667, 0.5, 0.5284], ["C", 0.3333, 0.8333, 0.5284], ["C", 0.1667, 1.0, 0.5284], ["C", 0.3333, 0.3333, 0.5284], ["C", 0.5, 0.6667, 0.5284], ["C", 0.5, 0.1667, 0.5284], ["C", 0.6667, 0.5, 0.5284], ["C", 0.8333, 0.8333, 0.5284], ["C", 0.6667, 1.0, 0.5284], ["C", 0.8333, 0.3333, 0.5284], ["C", 0.0, 0.6667, 0.5284], ["C", 0.0, 0.1667, 0.5284], ["Si", 0.1667, 0.5, 0.4872], ["Si", 0.3333, 0.8333, 0.4872], ["Si", 0.1667, 1.0, 0.4872], ["Si", 0.3333, 0.3333, 0.4872], ["Si", 0.5, 0.6667, 0.4872], ["Si", 0.5, 0.1667, 0.4872], ["Si", 0.6667, 0.5, 0.4872], ["Si", 0.8333, 0.8333, 0.4872], ["Si", 0.6667, 1.0, 0.4872], ["Si", 0.8333, 0.3333, 0.4872], ["Si", 0.0, 0.6667, 0.4872], ["Si", 0.0, 0.1667, 0.4872], ["C", 0.1667, 0.6667, 0.4734], ["C", 0.3333, 0.0, 0.4734], ["C", 0.1667, 0.1667, 0.4734], ["C", 0.3333, 0.5, 0.4734], ["C", 0.5, 0.8333, 0.4734], ["C", 0.5, 0.3333, 0.4734], ["C", 0.6667, 0.6667, 0.4734], ["C", 0.8333, 0.0, 0.4734], ["C", 0.6667, 0.1667, 0.4734], ["C", 0.8333, 0.5, 0.4734], ["C", 0.0, 0.8333, 0.4734], ["C", 0.0, 0.3333, 0.4734], ["Si", 0.1667, 0.6667, 0.4323], ["Si", 0.3333, 0.0, 0.4323], ["Si", 0.1667, 0.1667, 0.4323], ["Si", 0.3333, 0.5, 0.4323], ["Si", 0.5, 0.8333, 0.4323], ["Si", 0.5, 0.3333, 0.4323], ["Si", 0.6667, 0.6667, 0.4323], ["Si", 0.8333, 0.0, 0.4323], ["Si", 0.6667, 0.1667, 0.4323], ["Si", 0.8333, 0.5, 0.4323], ["Si", 0.0, 0.8333, 0.4323], ["Si", 0.0, 0.3333, 0.4323], ["C", 1.0, 0.5, 0.4188], ["C", 0.1667, 0.8333, 0.4188], ["C", 0.0, 0.0, 0.4188], ["C", 0.1667, 0.3333, 0.4188], ["C", 0.3333, 0.6667, 0.4188], ["C", 0.3333, 0.1667, 0.4188], ["C", 0.5, 0.5, 0.4188], ["C", 0.6667, 0.8333, 0.4188], ["C", 0.5, 1.0, 0.4188], ["C", 0.6667, 0.3333, 0.4188], ["C", 0.8333, 0.6667, 0.4188], ["C", 0.8333, 0.1667, 0.4188], ["Si", 1.0, 0.5, 0.3775], ["Si", 0.1667, 0.8333, 0.3775], ["Si", 0.0, 0.0, 0.3775], ["Si", 0.1667, 0.3333, 0.3775], ["Si", 0.3333, 0.6667, 0.3775], ["Si", 0.3333, 0.1667, 0.3775], ["Si", 0.5, 0.5, 0.3775], ["Si", 0.6667, 0.8333, 0.3775], ["Si", 0.5, 1.0, 0.3775], ["Si", 0.6667, 0.3333, 0.3775], ["Si", 0.8333, 0.6667, 0.3775], ["Si", 0.8333, 0.1667, 0.3775], ["C", 0.1667, 0.6667, 0.3638], ["C", 0.3333, 0.0, 0.3638], ["C", 0.1667, 0.1667, 0.3638], ["C", 0.3333, 0.5, 0.3638], ["C", 0.5, 0.8333, 0.3638], ["C", 0.5, 0.3333, 0.3638], ["C", 0.6667, 0.6667, 0.3638], ["C", 0.8333, 0.0, 0.3638], ["C", 0.6667, 0.1667, 0.3638], ["C", 0.8333, 0.5, 0.3638], ["C", 0.0, 0.8333, 0.3638], ["C", 0.0, 0.3333, 0.3638], ["H", 0.1667, 0.6667, 0.3405], ["H", 0.3333, 0.0, 0.3405], ["H", 0.1667, 0.1667, 0.3405], ["H", 0.3333, 0.5, 0.3405], ["H", 0.5, 0.8333, 0.3405], ["H", 0.5, 0.3333, 0.3405], ["H", 0.6667, 0.6667, 0.3405], ["H", 0.8333, 0.0, 0.3405], ["H", 0.6667, 0.1667, 0.3405], ["H", 0.8333, 0.5, 0.3405], ["H", 0.0, 0.8333, 0.3405], ["H", 0.0, 0.3333, 0.3405], ["Si", 0.9981, 0.5006, 0.0007], ["Si", 0.1689, 0.8359, 0.9992], ["Si", 0.9989, 0.9997, 0.0013], ["Si", 0.1642, 0.3295, 0.0011], ["Si", 0.335, 0.6714, 0.0004], ["Si", 0.3335, 0.1711, 0.9987], ["Si", 0.5037, 0.5025, 0.9986], ["Si", 0.6658, 0.8321, 0.9981], ["Si", 0.4976, 0.9992, 0.9997], ["Si", 0.6643, 0.334, 0.9994], ["Si", 0.8336, 0.6698, 0.9989], ["Si", 0.8314, 0.1654, 0.0005], ["C", 0.1663, 0.6682, 0.0134], ["C", 0.3325, 0.0028, 0.013], ["C", 0.1659, 0.1658, 0.0141], ["C", 0.3338, 0.5008, 0.0122], ["C", 0.5016, 0.8344, 0.0135], ["C", 0.4998, 0.3355, 0.0132], ["C", 0.6671, 0.6676, 0.0131], ["C", 0.8314, 0.999, 0.0133], ["C", 0.6653, 0.1669, 0.0131], ["C", 0.8323, 0.5019, 0.013], ["C", 0.0014, 0.8336, 0.0132], ["C", 0.9988, 0.3334, 0.014], ["Si", 0.1665, 0.6672, 0.0547], ["Si", 0.3329, 0.0006, 0.0543], ["Si", 0.1667, 0.1663, 0.055], ["Si", 0.3338, 0.5002, 0.0543], ["Si", 0.5006, 0.8334, 0.0546], ["Si", 0.5001, 0.3338, 0.0544], ["Si", 0.6666, 0.6665, 0.0543], ["Si", 0.8323, 0.9994, 0.0547], ["Si", 0.6662, 0.1665, 0.0545], ["Si", 0.8328, 0.5005, 0.0545], ["Si", 0.0004, 0.8331, 0.0546], ["Si", 0.9996, 0.3331, 0.055], ["C", 0.1667, 0.5, 0.0684], ["C", 0.3333, 0.8333, 0.0684], ["C", 0.1667, 1.0, 0.0684], ["C", 0.3333, 0.3333, 0.0684], ["C", 0.5, 0.6667, 0.0684], ["C", 0.5, 0.1667, 0.0684], ["C", 0.6667, 0.5, 0.0684], ["C", 0.8333, 0.8333, 0.0684], ["C", 0.6667, 1.0, 0.0684], ["C", 0.8333, 0.3333, 0.0684], ["C", 0.0, 0.6667, 0.0684], ["C", 0.0, 0.1667, 0.0684], ["Si", 0.1667, 0.5, 0.1097], ["Si", 0.3333, 0.8333, 0.1097], ["Si", 0.1667, 1.0, 0.1097], ["Si", 0.3333, 0.3333, 0.1097], ["Si", 0.5, 0.6667, 0.1097], ["Si", 0.5, 0.1667, 0.1097], ["Si", 0.6667, 0.5, 0.1097], ["Si", 0.8333, 0.8333, 0.1097], ["Si", 0.6667, 1.0, 0.1097], ["Si", 0.8333, 0.3333, 0.1097], ["Si", 0.0, 0.6667, 0.1097], ["Si", 0.0, 0.1667, 0.1097], ["C", 0.1667, 0.6667, 0.1234], ["C", 0.3333, 0.0, 0.1234], ["C", 0.1667, 0.1667, 0.1234], ["C", 0.3333, 0.5, 0.1234], ["C", 0.5, 0.8333, 0.1234], ["C", 0.5, 0.3333, 0.1234], ["C", 0.6667, 0.6667, 0.1234], ["C", 0.8333, 0.0, 0.1234], ["C", 0.6667, 0.1667, 0.1234], ["C", 0.8333, 0.5, 0.1234], ["C", 0.0, 0.8333, 0.1234], ["C", 0.0, 0.3333, 0.1234], ["Si", 0.1667, 0.6667, 0.1645], ["Si", 0.3333, 0.0, 0.1645], ["Si", 0.1667, 0.1667, 0.1645], ["Si", 0.3333, 0.5, 0.1645], ["Si", 0.5, 0.8333, 0.1645], ["Si", 0.5, 0.3333, 0.1645], ["Si", 0.6667, 0.6667, 0.1645], ["Si", 0.8333, 0.0, 0.1645], ["Si", 0.6667, 0.1667, 0.1645], ["Si", 0.8333, 0.5, 0.1645], ["Si", 0.0, 0.8333, 0.1645], ["Si", 0.0, 0.3333, 0.1645], ["C", 1.0, 0.5, 0.1781], ["C", 0.1667, 0.8333, 0.1781], ["C", 0.0, 0.0, 0.1781], ["C", 0.1667, 0.3333, 0.1781], ["C", 0.3333, 0.6667, 0.1781], ["C", 0.3333, 0.1667, 0.1781], ["C", 0.5, 0.5, 0.1781], ["C", 0.6667, 0.8333, 0.1781], ["C", 0.5, 1.0, 0.1781], ["C", 0.6667, 0.3333, 0.1781], ["C", 0.8333, 0.6667, 0.1781], ["C", 0.8333, 0.1667, 0.1781], ["Si", 1.0, 0.5, 0.2194], ["Si", 0.1667, 0.8333, 0.2194], ["Si", 0.0, 0.0, 0.2194], ["Si", 0.1667, 0.3333, 0.2194], ["Si", 0.3333, 0.6667, 0.2194], ["Si", 0.3333, 0.1667, 0.2194], ["Si", 0.5, 0.5, 0.2194], ["Si", 0.6667, 0.8333, 0.2194], ["Si", 0.5, 1.0, 0.2194], ["Si", 0.6667, 0.3333, 0.2194], ["Si", 0.8333, 0.6667, 0.2194], ["Si", 0.8333, 0.1667, 0.2194], ["C", 0.1667, 0.6667, 0.2331], ["C", 0.3333, 0.0, 0.2331], ["C", 0.1667, 0.1667, 0.2331], ["C", 0.3333, 0.5, 0.2331], ["C", 0.5, 0.8333, 0.2331], ["C", 0.5, 0.3333, 0.2331], ["C", 0.6667, 0.6667, 0.2331], ["C", 0.8333, 0.0, 0.2331], ["C", 0.6667, 0.1667, 0.2331], ["C", 0.8333, 0.5, 0.2331], ["C", 0.0, 0.8333, 0.2331], ["C", 0.0, 0.3333, 0.2331], ["H", 0.1667, 0.6667, 0.2564], ["H", 0.3333, 0.0, 0.2564], ["H", 0.1667, 0.1667, 0.2564], ["H", 0.3333, 0.5, 0.2564], ["H", 0.5, 0.8333, 0.2564], ["H", 0.5, 0.3333, 0.2564], ["H", 0.6667, 0.6667, 0.2564], ["H", 0.8333, 0.0, 0.2564], ["H", 0.6667, 0.1667, 0.2564], ["H", 0.8333, 0.5, 0.2564], ["H", 0.0, 0.8333, 0.2564], ["H", 0.0, 0.3333, 0.2564], ["Sc", 0.6733, 0.9237, 0.7671], ["Si", 0.1349, 0.7821, 0.8612], ["O", 0.6709, 0.6363, 0.8433], ["O", 0.3996, 0.1286, 0.8476], ["O", 0.3409, 0.6604, 0.6329], ["O", 0.9977, 0.9991, 0.9653], ["O", 0.6497, 0.8212, 0.8985], ["O", 0.3239, 0.5848, 0.6884], ["O", 0.1553, 0.3188, 0.9648], ["O", 0.821, 0.6123, 0.8009], ["O", 0.6685, 0.3356, 0.9638], ["Sc", 0.6713, 0.6829, 0.9343], ["O", 0.8371, 0.3211, 0.7792], ["Si", 0.6801, 0.958, 0.8347], ["O", 0.7392, 0.5636, 0.7386], ["O", 0.5155, 0.509, 0.9621], ["Si", 0.6506, 0.9717, 0.8965], ["O", 0.8529, 0.1675, 0.6337], ["O", 0.7286, 0.1045, 0.7439], ["O", 0.1021, 0.1453, 0.8547], ["O", 0.8505, 0.9886, 0.6849], ["O", 0.8281, 0.0782, 0.9024], ["Sc", 0.1899, 0.3335, 0.8327], ["O", 0.297, 0.0106, 0.6783], ["O", 0.8382, 0.1698, 0.9642], ["Si", 0.2675, 0.5315, 0.8891], ["O", 0.0576, 0.0356, 0.9104], ["Sc", 0.4067, 0.3416, 0.933], ["Si", 0.8684, 0.2375, 0.8055], ["O", 0.5191, 0.9891, 0.9083], ["Si", 0.175, 0.9392, 0.7423], ["Si", 0.7426, 0.4462, 0.7166], ["Sc", 0.3519, 0.7487, 0.7244], ["O", 0.8373, 0.6703, 0.632], ["O", 0.4561, 0.29, 0.6822], ["Si", 0.7054, 0.6666, 0.8078], ["O", 0.1353, 0.4215, 0.8673], ["O", 0.7259, 0.0673, 0.8061], ["Sc", 0.172, 0.4969, 0.9438], ["Si", 0.3645, 0.6959, 0.837], ["O", 0.5592, 0.5747, 0.7889], ["O", 0.4821, 0.9841, 0.9647], ["O", 0.3978, 0.6312, 0.8664], ["O", 0.0966, 0.8993, 0.8448], ["O", 0.236, 0.6386, 0.9092], ["O", 0.5277, 0.818, 0.8247], ["Sc", 0.54, 0.4044, 0.7632], ["O", 0.0129, 0.225, 0.8042], ["O", 0.9965, 0.0013, 0.6331], ["O", 0.0092, 0.5104, 0.6321], ["O", 0.3763, 0.4117, 0.7465], ["Si", 0.4125, 0.2495, 0.8246], ["O", 0.1604, 0.3376, 0.6331], ["Sc", 0.3474, 0.8496, 0.9374], ["O", 0.1815, 0.8517, 0.6315], ["Si", 0.3204, 0.9984, 0.6439], ["Si", 0.5745, 0.4921, 0.8648], ["O", 0.4653, 0.9941, 0.6333], ["O", 0.8662, 0.3179, 0.8354], ["O", 0.2925, 0.4341, 0.9133], ["Si", 0.3029, 0.1522, 0.6945], ["O", 0.7132, 0.4686, 0.6833], ["O", 0.9919, 0.6236, 0.8593], ["O", 0.2664, 0.8566, 0.7419], ["Sc", 0.9982, 0.1707, 0.6617], ["O", 0.1721, 0.8363, 0.9623], ["O", 0.5666, 0.5158, 0.8991], ["O", 0.6475, 0.0353, 0.8623], ["O", 0.8176, 0.9444, 0.8435], ["O", 0.0906, 0.9389, 0.7738], ["O", 0.7616, 0.8602, 0.7362], ["O", 0.7539, 0.2905, 0.8993], ["O", 0.9968, 0.492, 0.9645], ["O", 0.8405, 0.6878, 0.963], ["O", 0.4187, 0.3867, 0.8462], ["O", 0.667, 0.8192, 0.6329], ["Sc", 0.8331, 0.4947, 0.8342], ["O", 0.5208, 0.4903, 0.6383], ["Sc", 0.0159, 0.8532, 0.9385], ["O", 0.0035, 0.3369, 0.9198], ["O", 0.2844, 0.1039, 0.7291], ["Sc", 0.9933, 0.1522, 0.939], ["Sc", 0.872, 0.9128, 0.8847], ["O", 0.6665, 0.8225, 0.9626], ["Sc", 0.2164, 0.0714, 0.8793], ["O", 0.479, 0.7717, 0.7591], ["Sc", 0.2216, 0.4015, 0.7128], ["Sc", 0.8433, 0.8236, 0.6547], ["Sc", 0.9171, 0.2824, 0.8807], ["Sc", 0.1524, 0.4994, 0.6556], ["O", 0.327, 0.6781, 0.9643], ["O", 0.1851, 0.2017, 0.6895], ["O", 0.2898, 0.5608, 0.814], ["Si", 0.7673, 0.2682, 0.7461], ["O", 0.0549, 0.3506, 0.6865], ["O", 0.6813, 0.7174, 0.6854], ["O", 0.6259, 0.2946, 0.7375], ["O", 0.1851, 0.8654, 0.8932], ["O", 0.6424, 0.3295, 0.6341], ["Si", 0.713, 0.8669, 0.7026], ["Sc", 0.5008, 0.6968, 0.6627], ["Sc", 0.3663, 0.5648, 0.772], ["O", 0.3274, 0.144, 0.6305], ["O", 0.2267, 0.549, 0.7421], ["Sc", 0.8194, 0.3278, 0.9416], ["O", 0.8676, 0.4015, 0.723], ["O", 0.7865, 0.8305, 0.7929], ["Si", 0.5807, 0.3945, 0.6584], ["O", 0.4002, 0.1987, 0.9027], ["O", 0.5378, 0.3051, 0.8007], ["O", 0.5536, 0.8522, 0.6987], ["O", 0.3332, 0.1905, 0.9635], ["O", 0.8561, 0.7588, 0.9096], ["Sc", 0.8799, 0.7732, 0.7536], ["O", 0.2578, 0.2045, 0.8086], ["Sc", 0.0554, 0.0168, 0.8148], ["O", 0.2692, 0.7718, 0.845], ["O", 0.0252, 0.8439, 0.7235], ["O", 0.6533, 0.3951, 0.8592], ["Sc", 0.5519, 0.1831, 0.8815]]}, "definitions": "The barrier for holes is the channel's valence edge less the insulator's, and that for electrons is the insulator's conduction edge less the channel's. By our own rule, the glass's valence edge passes over one filled level for every 20 anions, which in oxides usually puts it 0.2 to 0.7 eV under the highest, and with nitrogen can put it further. Its conduction edge passes over up to as many empty levels that are spread over fewer than ten atoms.", "run_times": ["r²SCAN and HSE06 on the channel's crystal (8 atoms): 8 s on 16 vCPUs (Intel Xeon).", "melt, quench and vibrations of the glass with PET-MAD, 6 runs (108 atoms): 976 to 2,361 s each on 4 vCPUs (AMD EPYC, Intel Xeon).", "r²SCAN relaxation of the glass in the DFT code, 6 runs (108 atoms): 105 to 557 s each on 16 vCPUs (AMD EPYC, Intel Xeon).", "levels of the glass in the DFT code, once with HSE06 and twice with dielectric-dependent PBE0, 6 runs (108 atoms): 223 to 431 s each on 16 vCPUs (AMD EPYC).", "melt and quench of the insulator on the channel with PET-MAD, 10 runs (288 atoms): 1,111 to 1,510 s each on 16 vCPUs (AMD EPYC).", "r²SCAN relaxation of the stack in the DFT code, 10 runs (384 atoms): 168 to 946 s each on 16 vCPUs (AMD EPYC, Intel Xeon)."]}